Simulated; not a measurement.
{"formula": "Ti2Rh3Al", "space_group": "P-3m1", "property": "electric field gradients and quadrupole couplings", "method": {"name": "r²SCAN", "program": "dft", "known_error": "In our tests on 74 crystals, 83 quadrupole couplings of various elements lay typically 10% from the measured ones, and within 25% four times in five, though small ones can be far off."}, "notes": ["The gradients are for atoms at rest. Vzz is the tensor's principal value of largest size. A coupling is the size of eQVzz/h, for the isotope's tabulated quadrupole moment Q (Stone, IAEA, INDC(NDS)-0833, 2021). A site's number counts its element's sites in the structure's order."], "structure": {"cell": {"a": 4.294, "c": 10.723}, "sites": [["Ti", "1a", 0, 0, 0], ["Ti", "1b", 0, 0, 0.5], ["Ti", "2d", "1/3", "2/3", 0.1685], ["Rh", "2c", 0, 0, 0.2563], ["Rh", "2d", "1/3", "2/3", 0.4188], ["Rh", "2d", "1/3", "2/3", 0.9003], ["Al", "2d", "1/3", "2/3", 0.6624]], "relaxed_in": "r²SCAN", "starting_structure": "a calculated one from the Alexandria database"}, "values": {"sites": {"Ti1": {"Vzz_1e21_V_per_m2": -1.2, "asymmetry": 0.0, "isotope": "49Ti", "quadrupole_coupling_size_MHz": 7.17, "highest_NQR_line_MHz": 1.54}, "Ti2": {"Vzz_1e21_V_per_m2": 0.42, "asymmetry": 0.0, "isotope": "49Ti", "quadrupole_coupling_size_MHz": 2.52, "highest_NQR_line_MHz": 0.539}, "Ti3": {"Vzz_1e21_V_per_m2": 1.01, "asymmetry": 0.0, "isotope": "49Ti", "quadrupole_coupling_size_MHz": 6.01, "highest_NQR_line_MHz": 1.29}, "Rh1": {"Vzz_1e21_V_per_m2": 0.35, "asymmetry": 0.0}, "Rh2": {"Vzz_1e21_V_per_m2": 0.13, "asymmetry": 0.0}, "Rh3": {"Vzz_1e21_V_per_m2": -3.6, "asymmetry": 0.0}, "Al": {"Vzz_1e21_V_per_m2": -0.29, "asymmetry": 0.0, "Vzz_axis": "along c (towards a neighbouring Rh)", "isotope": "27Al", "quadrupole_coupling_size_MHz": 1.01, "highest_NQR_line_MHz": 0.304}}}, "ground_state": {"method": "r²SCAN", "program": "dft", "energy_above_hull_meV_per_atom": 33, "magnetic_order": "none"}, "notes_on_the_results": {"notes": ["By Löwdin's projections, Al's p orbital along the axis of Vzz holds 0.84 electrons, and the two across it 0.83 each on average. These counts move charge from anions to cations, so they compare only between sites with like neighbours, and to about 0.03 electron. In our tests an imbalance of under 0.2 electron followed the gradient poorly.", "At Ti1, Ti2, Ti3, Rh1, Rh2 and Rh3, a coarser mesh of k-points may change the gradient by up to a quarter, or by 0.04 × 10²¹ V/m² where it is small."]}, "run_times": {"this_property": ["r²SCAN single point with electric field gradients (12 atoms, 1,125 k-points): 13 s on 16 vCPUs (AMD EPYC).", "r²SCAN single point with electric field gradients (12 atoms, 576 k-points): 24 s on 4 vCPUs (AMD EPYC).", "r²SCAN single point (12 atoms, 576 k-points): 32 s on 4 vCPUs (AMD EPYC).", "Together these used 7.2 vCPU-minutes."]}}